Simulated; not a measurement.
{"formula": "TlAuSe", "space_group": "Imma", "property": "electric field gradients and quadrupole couplings", "method": {"name": "r²SCAN+rVV10", "program": "dft", "known_error": "These runs use's own PAW data, which differ from the ground state's."}, "notes": ["The gradients are for atoms at rest. Vzz is the tensor's principal value of largest size. A coupling is the size of eQVzz/h, for the isotope's tabulated quadrupole moment Q (Stone, IAEA, INDC(NDS)-0833, 2021).", "Spin–orbit coupling is left out, which can move the gradients at and beside Tl and Au. In our tests it moved some heavy elements' by next to nothing, and Bi's in Bi₂Se₃ by over half.", "We haven't compared a gradient at Tl with measurement, so the known error doesn't cover it."], "caution": "Some of these results are doubtful; see the notes after them.", "structure": {"cell": {"a": 6.47, "b": 8.98, "c": 5.636}, "sites": [["Tl", "4a", 0, 0, 0], ["Au", "4c", 0.25, 0.25, 0.25], ["Se", "4e", 0, 0.25, 0.5761]], "relaxed_in": "r²SCAN+rVV10", "starting_structure": "a calculated one from the Alexandria database"}, "values": {"sites": {"Tl": {"Vzz_1e21_V_per_m2": -14.9, "asymmetry": 0.66}, "Au": {"Vzz_1e21_V_per_m2": -46.7, "asymmetry": 0.02, "Vzz_axis": "towards a neighbouring Se", "isotope": "197Au", "quadrupole_coupling_size_MHz": 618, "highest_NQR_line_MHz": 309}, "Se": {"Vzz_1e21_V_per_m2": -23.1, "asymmetry": 0.06}}}, "ground_state": {"method": "r²SCAN+rVV10", "program": "dft", "energy_above_hull_meV_per_atom": 17, "magnetic_order": "none"}, "notes_on_the_results": {"notes": ["Among the atoms of Au, Vzz lies along 2 different directions.", "By Löwdin's projections in the DFT code, Au's d orbitals hold 9.62 electrons, and dxy + dx²−y² − (dxz + dyz)/2 − dz² is +0.18, with z along the axis of Vzz. These counts move charge from anions to cations, so they compare only between sites with like neighbours, and to about 0.03 electron. A positive imbalance makes Vzz more positive, but uneven p orbitals, which aren't counted, often outweigh it.", "The gradient at Au is less sure than the known error says. Those of linear gold(I) were 11 to 38% too small, and those of square-planar gold(III) up to 1.9 mm/s off, most of all where the measured one is near zero.", "At Tl and Se, a coarser mesh of k-points may change the gradient by up to a quarter, or by 0.04 × 10²¹ V/m² where it is small."]}, "run_times": {"this_property": ["r²SCAN+rVV10 single point with electric field gradients (6 atoms, 3,072 k-points): 72 s on 4 vCPUs (Intel Xeon).", "r²SCAN+rVV10 single point with electric field gradients on a coarser k-mesh as a check (6 atoms, 1,152 k-points): 25 s on 4 vCPUs (Intel Xeon).", "r²SCAN+rVV10 single point (6 atoms, 576 k-points): 46 s on 4 vCPUs (Intel Xeon).", "Together these used 9.5 vCPU-minutes."]}}